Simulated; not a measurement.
{"formula": "C3H10NBr", "space_group": "P2_1/m", "property": "refractive index and optical absorption", "method": {"name": "r²SCAN+rVV10 by independent particles, moved to HSE06's gap, without excitons, local fields, phonons or spin–orbit coupling", "program": "dft", "known_error": "In our tests on three crystals of molecules or rare-gas atoms the refractive index was 6 to 9% too high, partly because their relaxed cells are denser than the measured ones."}, "notes": ["The onsets rest on HSE06's gap, which is too narrow in such crystals, and leave out excitons, which lower a real edge and so take back much of that error, or reverse it. In our two tests, that gap lay 0.3 and 0.4 eV above the measured edge of absorption.", "The remaining notes are on the crystal's structure and ground state.", "In a crystal of molecules, the gap in r²SCAN+rVV10 was typically 35 to 45% narrower than by G₀W₀ in our tests."], "caution": "Some of these results are doubtful; see the notes after them.", "structure": {"cell": {"a": 5.294, "b": 7.839, "c": 6.666, "beta": 104.61}, "sites": [["C", "2e", 0.2271, 0.25, 0.1276], ["C", "4f", 0.098, 0.5937, 0.7409], ["H", "2e", 0.0972, 0.25, -0.0277], ["H", "2e", 0.1968, 0.25, 0.4268], ["H", "4f", 0.0301, 0.5171, 0.2818], ["H", "4f", 0.2116, 0.5976, 0.6258], ["H", "4f", 0.2275, 0.5933, 0.8966], ["H", "4f", 0.3476, 0.1358, 0.1525], ["N", "2e", 0.0654, 0.25, 0.28], ["Br", "2e", 0.5418, 0.25, 0.6984]], "relaxed_in": "r²SCAN+rVV10", "starting_structure": "a measured one from the Crystallography Open Database"}, "values": {"refractive_index_at_long_wavelengths": 1.64, "electronic_permittivity": 2.7, "refractive_index_at_589_nm": 1.66, "refractive_index_at_589_nm_by_polarisation": {"at 33° from c": 1.65, "along b": 1.65, "at 47° from a": 1.69}, "birefringence_at_long_wavelengths": 0.038, "birefringence_at_589_nm": 0.041, "abbe_number": 46, "onset_of_direct_absorption_at_1_per_μm_eV": 6.39, "onset_above_band_gap_eV": 0.01, "onset_of_direct_absorption_at_10_per_μm_eV": 6.61, "direct_absorption_at_589_nm_per_μm": 0, "efficiency_of_an_ideal_solar_cell_0.5_μm_thick_by_direct_absorption_percent": 0.0}, "ground_state": {"method": "r²SCAN+rVV10", "program": "dft", "energy_above_hull_meV_per_atom": 94, "magnetic_order": "none"}, "notes_on_the_results": {"notes": ["Every transition is moved up by 0.79 eV, which makes the least direct gap 6.39 eV, as in HSE06. That is also its band gap.", "The transition across r²SCAN+rVV10's least direct gap, at Γ, is allowed: its Kane energy 2|p|²/m is 1.63 eV, as a mean over polarisations. Another strong transition lies only 0.09 eV higher, and isn't counted.", "Some polarisation reaches 1 per μm at 6.39 eV, and at 6.64 eV all of them do, a spread of 0.24 eV. The first polarisation lies along b and the last at 51° from a, 90° apart.", "Up to 13 eV, the mean ε₂, smoothed by 0.1 eV, has peaks of 2.6 at 7.1 eV, 2.8 at 8.1 eV and 2.9 at 9.4 eV.", "Spin–orbit coupling, which is left out, narrows the least direct gap by 0.12 eV, and may move the onsets by as much."]}, "run_times": {"this_property": ["HSE06 single point with band energies, 2 runs (30 atoms, 24 k-points): 10 s (bands at 1 k-point) and 13 s (bands at 5 k-points) on 16 vCPUs (AMD EPYC).", "r²SCAN+rVV10 single point with independent-particle optics (30 atoms, 60 k-points, 30-point k-mesh for the optics, 107 bands, k·p interpolation between the k-points): 19 s on 16 vCPUs (AMD EPYC).", "r²SCAN+rVV10 single point with independent-particle optics (30 atoms, 60 k-points, 1 k-point for the optics, 51 empty bands): 14 s on 16 vCPUs (Intel Xeon).", "Together these used 15 vCPU-minutes."]}}